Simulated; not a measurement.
{"material": "amorphous SiO₂/largely crystalline HfO₂ with an oxide layer of 75% Be and 25% Ge", "family": "dipole layers between amorphous silica and largely crystalline hafnia", "design": {"dopant": "Be", "codopant": "Ge", "share": 25}, "added_cations_1e14_per_cm2": {"Be": 5.44, "Ge": 1.81}, "method": "Learned potentials made this structure. NEP89 quenched the two films, and PET-MAD relaxed them, and then, with every mass set to 25 u, melted the middle of the stack at 5000 K, held it at 3200 K for 4.5 ps, cooled it to 1400 K in 9 ps and then to 100 K, and relaxed it. r²SCAN at 500 eV (PAW, Γ point, dipole correction) then relaxed it for up to 12 steps, towards 0.12 eV/Å. Atoms tagged 0 stayed where the potentials put them, and those tagged 2 moved as one body. The undoped stacks' and crystalline oxides' values were calculated beforehand in the DFT code, with the same PAW files. A threshold shift is the vacuum step of a blank, which is the same stack with a layer of HfO₂, less this stack's.", "check_against_measurements": "This method missed its check: for six elements, differences between mean shifts were 0.32 V off, where 0.25 was allowed and predicting no change gives 0.44. That supports a large change's direction, and not its size. The other quantities are unchecked. No measured shift was compared for Be. No measured shift was compared for Ge.", "limits": "There is no silicon channel, gate metal or fixed charge, and the layer was put at the interface by hand. The potentials have no explicit long-range electrostatics. PET-MAD's energies favour large dipoles more than r²SCAN's do, so it probably exaggerates differences between layers. The slab's free faces can set its gap. The melt's height is fixed by an assumed volume for each oxide, which the added thickness mostly repeats.", "note": "This is one small glass. Its step scatters from glass to glass by 0.6 to 1.2 V, depending on the layer, so only the mean of many is a prediction. A state's shares are as the DFT code divides it among the atoms, and another division would give other shares.", "zero_of_the_shifts": "The blank only adds HfO₂ to HfO₂, which should shift nothing, yet its vacuum step lies 0.26 ± 0.05 V from that of the stack with no layer, for an unknown cause. So the zero of these shifts is unsure by about that much, and those from the blank were mostly more negative than the measured ones.", "threshold_shift_of_all_cells_V": {"mean": 0.095, "standard_error": 0.079, "cells": 124, "mean_from_the_stack_with_no_layer": 0.355}, "r2SCAN": {"vacuum_step_hafnia_less_silica_eV": -2.912, "slab_gap_eV": 3.695, "highest_filled_state_shares": {"Si": 0.03, "O": 0.95, "Hf": 0.0, "Be": 0.02, "Ge": 0.0}, "lowest_empty_state_shares": {"Si": 0.0, "O": 0.39, "Hf": 0.61, "Be": 0.0, "Ge": 0.0}, "threshold_shift_V": 0.829, "largest_force_left_eV_per_angstrom": 0.317, "dopants": {"Be": {"effective_coordination_number": 2.73, "oxygen_bond_angstrom": 1.549, "share_of_its_oxygens_on_Si": 0.64, "share_of_its_oxygens_on_Hf": 0.21}, "Ge": {"effective_coordination_number": 4.29, "oxygen_bond_angstrom": 1.788, "share_of_its_oxygens_on_Si": 0.22, "share_of_its_oxygens_on_Hf": 0.56}}, "Si_O_Si_bridges": 41, "oxygens_on_one_Si": 15, "O_O_bonds": 0}, "structure_from_the_learned_potentials": {"cell_angstrom": [10.5, 10.5, 28.0], "elements": "Si Si Si O O Si O Si O O O O O Si O Si O Si O O O Si O O Si O O O O O Si Si Si O Si Si O Si O O O O Si O Si O O O O O Si Si O O O Si Si O O O Si O O Si O O O O O O O O Hf O O O Hf O O O O O O O O O O O Hf Hf O O O O Hf O Hf Hf Hf Hf Hf O O O O Hf O Hf O Hf Hf O O O O Hf O O Hf O Hf Hf Hf O O Hf Hf O Hf Hf O O O O Hf O O O O O O O O O Be Be O O O O O O Be Be Ge Be O O Be Ge O O", "tags": "100000100111101010100010000011111100110000011010001111111110111101101000122212212212222111111221112121211212122211211122211221112212212111221221111111111111111111", "positions_angstrom": [[3.87, 5.822, 11.926], [4.351, 6.326, 8.856], [2.448, 8.462, 8.007], [2.838, 4.144, 6.167], [7.627, 9.33, 5.309], [5.653, 1.527, 7.757], [5.173, 0.753, 9.048], [7.677, 0.293, 6.004], [6.146, 0.677, 6.437], [9.093, 2.135, 12.338], [9.383, 9.948, 12.888], [3.815, 6.288, 10.382], [4.494, 9.515, 13.385], [7.079, 5.138, 6.11], [6.765, 9.783, 11.875], [1.261, 4.443, 6.417], [1.545, 3.388, 10.411], [0.442, 7.311, 6.358], [4.299, 9.74, 10.889], [1.574, 8.473, 6.624], [0.241, 3.421, 5.616], [9.214, 2.897, 5.932], [4.868, 4.492, 11.927], [8.537, 1.519, 5.273], [8.112, 7.9, 5.94], [5.745, 7.101, 8.698], [7.882, 7.853, 7.56], [10.353, 6.924, 7.809], [9.581, 3.88, 10.146], [0.34, 1.368, 14.139], [0.227, 7.338, 9.387], [10.132, 0.934, 12.716], [6.345, 4.148, 12.374], [0.665, 5.92, 10.08], [7.291, 6.694, 8.55], [4.309, 4.074, 6.846], [6.38, 8.087, 14.35], [5.255, 10.199, 12.106], [3.362, 9.729, 8.355], [4.557, 2.524, 7.158], [8.149, 4.062, 5.548], [8.451, 0.153, 7.422], [8.473, 1.536, 8.29], [9.705, 8.087, 10.345], [3.836, 0.098, 9.618], [7.405, 5.312, 7.701], [1.47, 8.368, 9.28], [3.285, 7.091, 7.922], [7.002, 2.208, 8.36], [9.685, 7.836, 5.505], [4.763, 8.023, 13.924], [8.684, 2.751, 10.876], [7.804, 6.467, 10.04], [2.526, 5.58, 12.687], [0.71, 0.961, 11.516], [0.513, 0.141, 15.62], [5.517, 1.686, 14.057], [8.8, 1.452, 9.877], [4.125, 1.987, 14.895], [4.376, 4.826, 8.28], [1.92, 2.021, 11.183], [7.059, 5.384, 13.255], [2.49, 2.423, 12.641], [0.555, 4.383, 9.615], [0.984, 4.418, 8.037], [2.841, 1.245, 10.117], [5.206, 1.291, 12.51], [9.368, 2.627, 7.53], [7.249, 3.468, 11.24], [7.318, 6.586, 5.375], [1.026, 5.926, 5.779], [5.529, 4.662, 5.92], [1.744, 9.816, 18.621], [3.952, 6.377, 20.904], [6.44, 1.131, 22.663], [3.952, 9.877, 20.906], [6.585, 2.673, 18.606], [6.482, 6.378, 20.707], [1.235, 6.373, 20.728], [5.69, 4.617, 19.045], [6.439, 4.629, 22.661], [3.64, 1.124, 22.724], [5.308, 1.042, 18.952], [8.879, 8.125, 22.727], [1.194, 4.624, 22.684], [6.44, 8.134, 22.657], [9.209, 2.87, 20.912], [1.177, 4.396, 14.622], [6.528, 9.84, 18.522], [4.11, 7.958, 17.141], [5.365, 8.129, 19.03], [0.179, 2.903, 17.04], [4.77, 6.944, 12.733], [6.481, 9.884, 20.703], [2.491, 6.375, 22.307], [7.919, 8.383, 18.484], [1.535, 6.345, 18.632], [9.654, 4.679, 16.814], [10.327, 1.122, 21.207], [1.995, 2.654, 14.517], [7.732, 9.876, 22.291], [2.697, 8.053, 18.78], [1.236, 9.876, 20.726], [5.296, 2.902, 17.127], [2.807, 4.596, 19.063], [2.491, 2.873, 22.307], [9.524, 0.693, 16.189], [10.324, 4.622, 21.209], [8.364, 3.235, 17.842], [7.732, 6.375, 22.294], [2.491, 9.875, 22.308], [9.209, 9.873, 20.91], [0.164, 8.056, 19.082], [0.553, 9.535, 17.038], [6.484, 2.874, 20.704], [1.485, 3.004, 18.614], [3.419, 9.89, 17.31], [7.806, 0.911, 18.3], [7.732, 2.872, 22.293], [3.639, 8.125, 22.723], [5.07, 4.627, 21.188], [4.148, 4.668, 17.557], [6.747, 6.548, 18.616], [1.236, 2.869, 20.725], [3.955, 2.876, 20.908], [9.544, 7.955, 17.294], [3.764, 1.364, 16.961], [8.52, 4.422, 15.324], [5.07, 8.129, 21.185], [5.072, 1.127, 21.187], [0.775, 9.433, 14.552], [1.195, 8.126, 22.684], [8.878, 4.622, 22.725], [0.311, 6.403, 16.963], [10.325, 8.125, 21.209], [5.479, 6.285, 17.118], [10.485, 1.246, 19.003], [8.298, 7.716, 12.542], [1.196, 1.126, 22.684], [8.882, 1.121, 22.726], [0.301, 6.83, 13.57], [9.209, 6.374, 20.915], [3.638, 4.626, 22.722], [5.904, 9.306, 16.701], [6.388, 9.564, 15.238], [8.073, 9.278, 12.311], [2.569, 1.277, 18.681], [1.891, 1.016, 15.933], [0.175, 4.663, 19.02], [2.79, 3.23, 16.882], [2.95, 6.212, 17.121], [3.841, 7.785, 15.19], [7.418, 4.327, 14.404], [8.621, 7.285, 10.991], [9.362, 1.669, 17.644], [1.329, 5.658, 13.645], [8.998, 8.217, 15.386], [6.376, 0.567, 14.826], [7.198, 7.028, 13.397], [10.055, 8.294, 13.957], [6.372, 3.167, 13.806], [8.405, 6.069, 17.68]]}, "structure_after_r2SCAN": {"cell_angstrom": [10.5, 10.5, 28.0], "elements": "Si Si Si O O Si O Si O O O O O Si O Si O Si O O O Si O O Si O O O O O Si Si Si O Si Si O Si O O O O Si O Si O O O O O Si Si O O O Si Si O O O Si O O Si O O O O O O O O Hf O O O Hf O O O O O O O O O O O Hf Hf O O O O Hf O Hf Hf Hf Hf Hf O O O O Hf O Hf O Hf Hf O O O O Hf O O Hf O Hf Hf Hf O O Hf Hf O Hf Hf O O O O Hf O O O O O O O O O Be Be O O O O O O Be Be Ge Be O O Be Ge O O", "tags": "100000100111101010100010000011111100110000011010001111111110111101101000122212212212222111111221112121211212122211211122211221112212212111221221111111111111111111", "positions_angstrom": [[4.075, 5.619, 11.861], [4.351, 6.326, 8.856], [2.448, 8.462, 8.007], [2.838, 4.144, 6.167], [7.627, 9.33, 5.309], [5.653, 1.527, 7.757], [5.3, 0.634, 9.006], [7.677, 0.293, 6.004], [6.146, 0.677, 6.437], [9.369, 2.205, 12.326], [9.481, 10.047, 12.53], [3.794, 6.168, 10.373], [4.89, 9.294, 13.199], [7.079, 5.138, 6.11], [7.041, 9.252, 11.497], [1.261, 4.443, 6.417], [1.784, 3.512, 10.398], [0.442, 7.311, 6.358], [4.433, 9.593, 10.78], [1.574, 8.473, 6.624], [0.241, 3.421, 5.616], [9.214, 2.897, 5.932], [5.09, 4.313, 11.784], [8.537, 1.519, 5.273], [8.112, 7.9, 5.94], [5.745, 7.101, 8.698], [7.882, 7.853, 7.56], [10.353, 6.924, 7.809], [9.773, 3.824, 10.128], [0.727, 0.999, 13.923], [0.227, 7.373, 9.352], [10.34, 0.886, 12.524], [6.562, 3.998, 12.251], [0.648, 5.974, 10.098], [7.291, 6.694, 8.55], [4.309, 4.074, 6.846], [6.757, 7.844, 14.108], [5.624, 9.873, 11.838], [3.362, 9.729, 8.355], [4.557, 2.524, 7.158], [8.149, 4.062, 5.548], [8.451, 0.153, 7.422], [8.473, 1.536, 8.29], [9.645, 8.131, 10.271], [3.949, 0.046, 9.588], [7.405, 5.312, 7.701], [1.47, 8.389, 9.285], [3.285, 7.091, 7.922], [7.002, 2.208, 8.36], [9.685, 7.836, 5.505], [5.139, 7.79, 13.695], [8.894, 2.693, 10.841], [7.83, 6.367, 10.029], [2.883, 5.294, 12.831], [0.875, 1.073, 11.292], [1.002, -0.456, 15.214], [5.942, 1.384, 13.78], [8.887, 1.398, 9.854], [4.509, 1.618, 14.526], [4.376, 4.826, 8.28], [2.132, 2.085, 11.086], [7.354, 5.172, 13.156], [2.744, 2.354, 12.554], [0.69, 4.422, 9.622], [0.984, 4.418, 8.037], [3.075, 1.293, 10.063], [5.781, 0.966, 12.229], [9.368, 2.627, 7.53], [7.435, 3.366, 11.093], [7.318, 6.586, 5.375], [1.026, 5.926, 5.779], [5.529, 4.662, 5.92], [2.397, 9.272, 18.203], [4.748, 5.792, 20.559], [7.235, 0.546, 22.318], [4.748, 9.291, 20.561], [7.281, 2.098, 18.25], [7.277, 5.792, 20.361], [2.03, 5.788, 20.382], [6.422, 4.037, 18.676], [7.234, 4.043, 22.315], [4.436, 0.538, 22.379], [6.078, 0.469, 18.692], [9.675, 7.54, 22.381], [1.99, 4.038, 22.338], [7.235, 7.548, 22.311], [10.004, 2.285, 20.567], [1.366, 3.971, 14.681], [7.268, 9.287, 18.23], [4.793, 7.415, 16.869], [6.09, 7.547, 18.7], [0.868, 2.275, 16.65], [5.085, 6.74, 12.501], [7.277, 9.299, 20.357], [3.287, 5.789, 21.962], [8.619, 7.784, 18.202], [2.244, 5.777, 18.268], [10.367, 4.105, 16.296], [11.122, 0.537, 20.862], [2.344, 2.233, 14.455], [8.528, 9.29, 21.946], [3.39, 7.508, 18.432], [2.031, 9.29, 20.381], [5.908, 2.276, 16.806], [3.558, 3.998, 18.707], [3.286, 2.287, 21.961], [10.071, 0.048, 15.924], [11.119, 4.036, 20.864], [9.077, 2.642, 17.467], [8.528, 5.79, 21.948], [3.286, 9.289, 21.962], [10.004, 9.288, 20.565], [0.898, 7.512, 18.747], [1.217, 8.905, 16.592], [7.279, 2.288, 20.359], [2.198, 2.442, 18.252], [4.06, 9.341, 16.956], [8.542, 0.352, 18.073], [8.527, 2.286, 21.948], [4.435, 7.539, 22.378], [5.866, 4.041, 20.842], [4.852, 4.088, 17.194], [7.474, 5.958, 18.248], [2.032, 2.283, 20.379], [4.75, 2.29, 20.563], [10.212, 7.359, 17.01], [4.39, 0.771, 16.484], [8.949, 3.951, 15.055], [5.865, 7.543, 20.84], [5.867, 0.541, 20.842], [0.956, 8.913, 14.017], [1.991, 7.54, 22.339], [9.674, 4.036, 22.379], [1.007, 5.864, 16.641], [11.12, 7.539, 20.864], [6.182, 5.729, 16.751], [11.238, 0.629, 18.643], [8.781, 7.49, 12.517], [1.991, 0.541, 22.339], [9.677, 0.536, 22.38], [0.445, 6.124, 13.456], [10.005, 5.789, 20.569], [4.434, 4.041, 22.377], [6.54, 8.866, 16.442], [6.89, 9.25, 14.987], [8.517, 9.132, 11.828], [3.287, 0.734, 18.25], [2.443, 0.359, 15.498], [0.929, 4.078, 18.675], [3.388, 2.705, 16.489], [3.661, 5.643, 16.787], [4.281, 7.453, 14.973], [7.829, 4.001, 14.17], [8.773, 7.078, 10.904], [10.054, 1.09, 17.331], [1.613, 5.181, 13.642], [9.368, 7.662, 15.224], [6.712, 0.285, 14.688], [7.579, 6.783, 13.303], [10.272, 7.639, 13.718], [6.663, 2.937, 13.622], [9.144, 5.481, 17.361]]}, "run_times": ["melt and quench of 2 cells with the learned potential PET-MAD, 64 runs (162 atoms): 2,275 to 5,627 s each on 4 vCPUs (AMD EPYC, Intel Xeon).", "r²SCAN relaxation, 128 runs (162 atoms): 109 to 960 s each on 16 vCPUs (AMD EPYC, Intel Xeon).", "HSE06 single point, 4 runs (162 atoms): 334 to 816 s each on 16 vCPUs (AMD EPYC, Intel Xeon)."]}